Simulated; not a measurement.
{"formula": "Zr3Ru2IrGa3", "space_group": "P-62m", "property": "plasma frequency and Fermi velocity", "method": {"name": "r²SCAN", "program": "The DFT code and BoltzTraP2 26.3.1", "known_error": "In our tests on 28 metals, its plasma frequencies missed the measured ones by 13% in the median and were mostly too high, most of all in the magnets Fe and FeSn, at 1.7 and 2.6 times the measured."}, "notes": ["BoltzTraP2 interpolated the bands from 1755 irreducible k-points. The sums over the Fermi surface are at 300 K, without spin–orbit coupling. The plasma frequency is Drude's, unscreened. All electrons are taken to have one mean free path λ, which isn't calculated. Correlations that make electrons heavier are left out."], "values": {"plasma_frequency_eV": 3.4, "rms_fermi_velocity_1e5_m_per_s": 3.53, "resistivity_times_mean_free_path_1e-16_ohm_m2": 16.1, "lowest_plasma_frequency_eV": 2.94, "highest_plasma_frequency_eV": 4.18, "resistivity_times_mean_free_path_along_best_axis_1e-16_ohm_m2": 11.1, "resistivity_times_mean_free_path_along_worst_axis_1e-16_ohm_m2": 20.9}, "structure": {"cell": {"a": 7.203, "c": 3.396}, "sites": [["Zr", "3f", 0.3989, 0, 0], ["Ru", "2d", "1/3", "2/3", 0.5], ["Ir", "1a", 0, 0, 0], ["Ga", "3g", 0.7316, 0, 0.5]], "relaxed_in": "r²SCAN", "starting_structure": "a calculated one from the Open Quantum Materials Database"}, "ground_state": {"method": "r²SCAN", "program": "dft", "energy_above_hull_meV_per_atom": 64, "magnetic_order": "none"}, "notes_on_the_results": {"notes": ["The plasma frequency is 2.94 eV in the ab plane and 4.18 along c, with a root mean square of 3.40. On their own k-mesh, these sums have 0.60 states per eV and atom at the Fermi level.", "The resistivity times λ is 20.9 × 10⁻¹⁶ Ω m² in the ab plane and 11.1 along c, with a harmonic mean of 16.1."]}, "run_times": {"this_property": ["r²SCAN single point with band energies, 2 runs (9 atoms, 432 k-points): 23 s (bands at 64 k-points) and 28 s (bands at 120 k-points) on 4 vCPUs (AMD EPYC).", "r²SCAN single point with band energies, 8 runs (9 atoms, 432 k-points): from 15 s (bands at 294 k-points) to 44 s (bands at 877 k-points) on 16 vCPUs (AMD EPYC), summing to 3.1 min.", "BoltzTraP2, band interpolation and Boltzmann transport, 5 runs (9 atoms, 6 bands): from 5 s (64 irreducible k-points) to 31 s (1,755 irreducible k-points) on 4 vCPUs (AMD EPYC), summing to 53 s.", "Together these used 57 vCPU-minutes."]}}